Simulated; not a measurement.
{"formula": "Y2Rh6SiB", "space_group": "Fm-3m", "property": "plasma frequency and Fermi velocity", "method": {"name": "r²SCAN", "program": "The DFT code and BoltzTraP2 26.3.1", "known_error": "In our tests on 28 metals, its plasma frequencies missed the measured ones by 13% in the median and were mostly too high, most of all in the magnets Fe and FeSn, at 1.7 and 2.6 times the measured."}, "notes": ["BoltzTraP2 interpolated the bands from 2024 irreducible k-points. The sums over the Fermi surface are at 300 K, without spin–orbit coupling. The plasma frequency is Drude's, unscreened. All electrons are taken to have one mean free path λ, which isn't calculated. Correlations that make electrons heavier are left out."], "values": {"plasma_frequency_eV": 2.73, "rms_fermi_velocity_1e5_m_per_s": 2.48, "resistivity_times_mean_free_path_1e-16_ohm_m2": 18.5}, "structure": {"cell": {"a": 8.599}, "sites": [["Y", "8c", 0.25, 0.25, 0.25], ["Rh", "24e", 0.2615, 0, 0], ["Si", "4a", 0, 0, 0], ["B", "4b", 0.5, 0.5, 0.5]], "relaxed_in": "r²SCAN", "starting_structure": "a calculated one from the Alexandria database"}, "ground_state": {"method": "r²SCAN", "program": "dft", "energy_above_hull_meV_per_atom": 98, "magnetic_order": "none"}, "notes_on_the_results": {"notes": ["On their own k-mesh, these sums have 0.74 states per eV and atom at the Fermi level."]}, "run_times": {"this_property": ["r²SCAN single point with band energies, 3 runs (10 atoms, 7×7×7 k-mesh): from 19 s (bands at 29 k-points) to 29 s (bands at 120 k-points) on 4 vCPUs (Intel Xeon), summing to 73 s.", "r²SCAN single point with band energies, 9 runs (10 atoms, 7×7×7 k-mesh): from 6 s (bands at 328 k-points) to 27 s (bands at 320 k-points) on 16 vCPUs, summing to 2.8 min.", "BoltzTraP2, band interpolation and Boltzmann transport, 6 runs (10 atoms, 7 bands): from 5 s (120 irreducible k-points) to 1.9 min (2,024 irreducible k-points) on 4 vCPUs (AMD EPYC), summing to 2.6 min.", "Together these used 60 vCPU-minutes."]}}